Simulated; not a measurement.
{"what": "the Y 3d and O 1s XPS lines at a defect", "defect": "Y in place of Hf", "place": "2.9 Å from the electrode's outer plane at interface 1", "stack": "orthorhombic Hf₀.₅Zr₀.₅O₂ between TiN(111) electrodes with 5.6 more O per nm²", "model": "The clean cell has 374 atoms and an area of 160 Å², with sides of 15.2 and 10.5 Å. It repeats the electrode and the oxide with no vacuum, so it's a shorted capacitor with two interfaces, whose outer planes of metal are 18.1 Å apart. The electrode is 7 atomic planes of rock-salt TiN(111), ending in Ti. It's strained by +1.6% and +1.3% in the plane, to fit the oxide, which has r²SCAN's lattice. The oxide has 9 O atoms beyond its formula for each interface. Its interior is polarised across the layers, from interface 2 towards interface 1, and its planes of Hf and Zr alternate. From interface 1 to 2, its planes of 12 cations have 20, 24, 25, 24, 24, 24 and 21 O atoms before, between and after them. The oxide's first layer at interface 1 is polarised the other way, which makes a head-to-head wall about 5 Å in, with an extra O atom. The learned potential PET-MAD annealed its faces from 2200 K, with springs that kept the electrode whole and the layers from mixing. r²SCAN took the lowest of 3 such stacks, tried 14 local disturbances on it (none of the last round lowered it by over 0.06 eV), and relaxed its atoms and period. It is one model, and a real interface has many structures. The Zr atoms at the head-to-head wall can trap electrons, which then count in the charge state of a defect beside them.", "method": "XPS binding energies by ΔSCF in VASP 6.6.1, with plane waves to 420 eV and PAW potentials, in the meta-GGA r²SCAN, the meta-GGA LAK and the GGA PBEsol, each self-consistent. A binding energy is the total energy with one core electron taken from one atom, less the ground state's, with the atoms held. The valence electrons relax about the hole. The hole is spherical and has no spin, and the other core electrons are frozen, so there are no multiplets, spin–orbit splittings, satellites or widths. The structures were relaxed beforehand in our DFT code's r²SCAN. The runs have the one k-point (¼, ¼, 0), 0.2 eV of Gaussian smearing and no spin. The electron goes to the Fermi level, so the cell stays neutral. The hole's periodic images are removed by this study's own model of a Gaussian charge between grounded plates, with the oxide's calculated optical permittivity. The metal's electrons screen the hole, partly on its own atom, whose gain is counted in the bands within about 1 eV of the Fermi level. Holes are made only in the metal and within about 5.5 Å of it, since in so small a cell a further one and its images can pull the oxide's conduction band down to the Fermi level. The defect has the lowest form that a search found near its site, from starts that were built by rule or proposed by learned potentials. It's named as it was built, and its bonds show what it became. Only a few of the added and near atoms have a hole. Most near ones were picked for a bond to an added atom or for the largest change of their potential in our DFT code, so they aren't typical. The Fermi level sets its charge. Its own images are removed by that model too, with the static permittivity and a charge that is fitted to the far atoms' levels. The PAW files are Hf_sv_GW, N, O, Ti_sv, Y_sv and Zr_sv. Where mixing didn't settle, a run went on by direct minimisation, and any error from FEXCP is that first try's.", "known_errors": "Against measurements, this study's HSE06 values (r²SCAN's at metals) were off on average by 0.32 eV (28.4%) in 55 shifts of atoms at interfaces or defects (with the right sign in 50 of the 51 of 0.3 eV or more), 0.33 eV (12.1%) in 16 shifts between layers (with the right sign in 16 of the 16 of 0.3 eV or more) and 0.42 eV (42% of a typical shift of 1 eV) in 38 lines counted from another element's or from a metal's Fermi level. Our marks are 25% with nine right signs in ten for each of the first two groups, and 0.5 eV for the third. By those, the first misses. Without GeO₂'s values, whose miss led us to change Ge's PAW file, the first group was 0.29 eV (26.6%) off, and the first misses. 49 more measured values have no calculated one. A measured peak's assignment to a bonding is itself often inferred, and some were measured on another shell, as Ga's and Ge's 3d. Of the shifts in the first two groups, O's 12 were 0.50 eV (32.1%) off. As a test of the frozen core, HSE06's shifts between gas molecules were set against all-electron ΔSCF in PySCF: Y 3d was, in one shift, 0.09 eV (8%) too large; O 1s was, on average over 15 shifts, 0.02 eV (1%) off. The oxide's binding energies include this model's interface dipole, and are probably too high: against 18 measurements, such stacks' barriers for electrons in our DFT code's HSE06 were 0.8 eV off on average (25%) with oxidised interfaces and 1.3 eV (42%) with stoichiometric ones, mostly too low. In r²SCAN, in two stacks on Ru, a 4 × 4 mesh of k-points lowered the metal's line by 0.12 to 0.13 eV, which can be most of a metal atom's shift, and six of the oxide's by up to 0.06 eV (6% of a shift of 1 eV). In four stacks, twice the area moved eight of the oxide's lines by −0.07 to +0.12 eV. It raised most those whose hole draws part of an electron into the oxide, as happens where the barrier is low. ", "notes": ["The oxide's first layer at interface 1 is polarised the other way, which makes a head-to-head wall about 5 Å in, with an extra O atom. The Zr atoms at the head-to-head wall can trap electrons, which then count in the charge state of a defect beside them.", "No value is given where the hole and its periodic images pull an empty level of the oxide down to the Fermi level, and so draw electrons from the metal, which sudden photoemission need not do. That is so in r²SCAN, LAK and PBEsol for O186 in the clean stack, O174 in the clean stack and O167 in the clean stack, and in LAK and PBEsol for O186 with the defect and O167 with the defect.", "A hole within 3.5 Å of the metal can take much of an electron from it. Its value is then that of this well-screened state, which lies up to about 1 eV under the poorly screened one, may hold only part of the line's intensity, and doesn't count in a mean line. That is so in r²SCAN, LAK and PBEsol for Y375 with the defect."], "conventions": "A shift is positive where the binding energy is higher, and counts from a layer's mean line in the clean stack: O 1s from that of the orthorhombic Hf₀.₅Zr₀.₅O₂. A mean line is that of the layer's regular inner atoms, with their mean initial state and the mean screening of up to three of them. In the oxide they are those 3 to 5.5 Å from the metal, which screens them more than it would a thick film, and so unevenly that this zero is uncertain by a few tenths of an eV. A shift's initial-state part is that of the core's Kohn–Sham level in the ground state, and its final-state part is the rest, which comes from how the hole is screened. Each binding energy is calculated as a difference from the same line in a gas, and put on an absolute scale by the measured O 1s at 539.9 eV in H₂O (as given in Huang, J. Chem. Theory Comput., 20, 7990, 2024). A shift uses no measured value. Bader charges are our DFT code's, in r²SCAN, without the hole. Atoms keep their numbers in the clean stack. A depth counts from the plane that divides two layers, which an interface's own atoms can lie on either side of. Added atoms follow the last. A change is an atom's binding energy with the defect, less its own in the clean stack. Places in Å count from the defect's centre, with z across the layers.", "mean_lines_of_the_clean_stack": [{"line": "O 1s", "layer": "orthorhombic Hf₀.₅Zr₀.₅O₂", "inner_atoms": 49, "of_which_a_hole_counts_in_the_mean": 1, "shift_eV": "the zero", "O 1s binding energy from the Fermi level, eV": {"r²SCAN": 531.78, "LAK": 531.75, "PBEsol": 531.77}, "standard_deviation_of_their_initial_state_shifts_in_PBEsol_eV": 0.37, "part of the line that is screening by the other layers, in the continuum model, eV": -0.31}], "the_same_atoms_in_the_clean_stack": [{"atom": "O186", "place": "3.7 Å into the orthorhombic Hf₀.₅Zr₀.₅O₂ from the electrode's outer plane at interface 1", "bonds_angstrom": {"Hf163": 2.068, "Zr198": 2.198, "Hf161": 2.248, "Zr197": 2.281}, "bader_charge": -1.39}, {"atom": "O167", "place": "3.6 Å into the orthorhombic Hf₀.₅Zr₀.₅O₂ from the electrode's outer plane at interface 1", "bonds_angstrom": {"Hf163": 2.128, "Hf153": 2.142, "Zr197": 2.172, "Zr190": 2.253}, "bader_charge": -1.4}], "with_the_defect": [{"place": "2.9 Å into the orthorhombic Hf₀.₅Zr₀.₅O₂ from the electrode's outer plane at interface 1", "new_bonds_angstrom": {"O150–Y375": 2.43, "O165–Y375": 2.22, "O167–Y375": 2.26, "O185–Y375": 2.3, "O186–Y375": 2.27, "O362–Y375": 2.69, "O365–Y375": 2.16}, "atoms_with_a_hole": [{"atom": "Y375", "which": "added", "place": "2.9 Å into the orthorhombic Hf₀.₅Zr₀.₅O₂ from the electrode's outer plane at interface 1", "bonds_angstrom": {"O365": 2.158, "O165": 2.22, "O167": 2.26, "O186": 2.267, "O185": 2.296, "O150": 2.428, "O362": 2.686}, "bader_charge": 2.16, "Y 3d binding energy from the Fermi level, less that of gaseous YF₃ from the vacuum, eV": {"r²SCAN": -8.15, "LAK": -8.03, "PBEsol": -8.28}, "its_gain_of_electrons_with_the_hole_in_r²SCAN": 0.42}, {"atom": "O186", "which": "bonded to the added Y", "place": "3.8 Å into the orthorhombic Hf₀.₅Zr₀.₅O₂ from the electrode's outer plane at interface 1", "bonds_angstrom": {"Zr198": 2.14, "Hf161": 2.154, "Zr197": 2.233, "Y375": 2.267}, "bader_charge": -1.4, "O 1s shift, eV": {"r²SCAN": 0.02}, "O 1s binding energy from the Fermi level, eV": {"r²SCAN": 531.8}, "its_gain_of_electrons_with_the_hole_in_r²SCAN": 0.0}, {"atom": "O167", "which": "bonded to the added Y", "place": "3.6 Å into the orthorhombic Hf₀.₅Zr₀.₅O₂ from the electrode's outer plane at interface 1", "bonds_angstrom": {"Hf153": 2.096, "Zr197": 2.142, "Zr190": 2.221, "Y375": 2.26}, "bader_charge": -1.39, "O 1s shift, eV": {"r²SCAN": 0.17}, "O 1s binding energy from the Fermi level, eV": {"r²SCAN": 531.95}, "its_gain_of_electrons_with_the_hole_in_r²SCAN": 0.0}], "near_atoms_angstrom": {"Y375": [0.0, 0.0, 0.0], "O365": [0.1, -1.23, -1.77], "O165": [1.45, 1.32, 1.04], "O167": [1.5, -1.5, 0.79], "O186": [-1.37, -1.54, 0.94], "O185": [-1.19, 1.36, 1.41], "O150": [-1.37, 1.33, -1.5], "O362": [1.63, 1.45, -1.57], "Ti136": [0.11, 0.56, -2.93], "Zr190": [2.42, -0.1, 2.25], "Zr198": [-2.16, -0.31, 2.5], "Zr197": [0.21, -2.52, 2.16], "Hf162": [-2.59, 2.19, -0.03], "Zr199": [0.23, 2.68, 2.2], "O172": [-3.38, 0.54, 0.96], "O360": [-3.05, -1.4, -1.42], "Hf154": [2.82, 2.4, -0.12]}, "PBEsol's initial-state changes of the near atoms' lines, with no hole, eV": {"O365 1s": -0.32, "O165 1s": -0.28, "O167 1s": -0.31, "O186 1s": -0.36, "O185 1s": -0.23, "O150 1s": -0.15, "O362 1s": -0.02, "Ti136 2p": -0.06, "Zr190 3d": -0.1, "Zr198 3d": -0.23, "Zr197 3d": -0.16, "Hf162 4f": -0.06, "Zr199 3d": -0.16, "O172 1s": -0.1, "O360 1s": -0.07, "Hf154 4f": -0.03}}], "median minutes for one hole on 32 CPUs, with each functional starting from the last one's orbitals": {"PBEsol": 19.6, "r²SCAN": 15.0, "LAK": 15.1}, "run_times": ["single points of the ground state in VASP, in PBEsol, then r²SCAN, then LAK, 2 runs (374 atoms): 3,220 to 4,543 s each on 32 vCPUs (AMD EPYC).", "single points with a core hole in VASP, in PBEsol, then r²SCAN, then LAK, 7 runs (374 atoms): 2,592 to 10,112 s each on 32 vCPUs (AMD EPYC, Intel Xeon)."]}